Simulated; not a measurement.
{"formula": "ThCo5", "space_group": "P6/mmm", "property": "magnetic ground state among collinear orders", "method": {"name": "r²SCAN", "program": "dft", "known_error": "On metals of V to Ni other than oxides and halides in our tests, it told rightly whether a magnet has a net moment or is an antiferromagnet in 82 of 96, made strong magnets' net moments 14% too large on average, and gave moments to 13 of 22 that have no magnetic order. Its competing phases and elements may have used one too. Put on one zero, their energies agreed within 0.13 meV per atom in nine of ten, but about one magnetic run in fifty ended in another state."}, "notes": ["The moments are spins alone, and a site's is that within a sphere whose radius is about 0.4 of its atom's shortest bond.", "A label such as Co1 counts that element's sites, in the structure's order.", "The values with spin–orbit coupling rest on a further run, with no atom moved and the spins started along c. All the others leave it out.", "Moments that are too large can reverse the polarisation's sign, as they do in iron.", "A real form can lie above another if it is made at high pressure or temperature. DFT can also misrank two forms, as r²SCAN puts rutile above anatase, and hcp Co above bcc.", "r²SCAN puts the magnetic metals Cr, Fe and Co too low in energy beside many of their compounds, so one that has been made can seem unstable, most of all where that element is among its competing phases.", "In our tests r²SCAN made most magnetic metals' net moments too large, a few by over half. A weak moment can be several times too large, and even a large one may not be real."], "caution": "Some of these results are doubtful; see the notes after them.", "values": {"magnetic_order": "ferromagnetic", "kind_of_order_is_decided_in_this_method": true, "net_moment_μB_per_formula_unit": 6.98, "magnetisation_T": 0.96, "site_moments_μB": {"Th": -0.31, "Co1": 1.56, "Co2": 1.75}, "spin_polarisation_at_fermi_level_percent": -72, "with_spin_orbit": {"sizes_of_spin_moments_μB": {"Th": 0.29, "Co": {"from": 1.57, "to": 1.76}}, "net_spin_moment_μB_per_formula_unit": 7.08}, "without_it_on_the_same_k_points": {"sizes_of_spin_moments_μB": {"Th": 0.31, "Co": {"from": 1.57, "to": 1.75}}, "net_spin_moment_μB_per_formula_unit": 7.03}, "list_of_orders": [{"order": "parallel spins", "energy_meV_per_magnetic_atom": 0}, {"order": "spins opposed in 1/6 of the Co1–Co2 pairs at 2.46 Å, 1/3 of the Co2–Co2 pairs at 2.48 Å and 1/3 of the Co1–Co1 pairs at 2.86 Å", "energy_meV_per_magnetic_atom": 86}, {"order": "spins opposed in half of the Co1–Co2 pairs at 2.46 Å, none of the Co2–Co2 pairs at 2.48 Å and none of the Co1–Co1 pairs at 2.86 Å", "energy_meV_per_magnetic_atom": 106}, {"order": "spins opposed in all of the Co1–Co2 pairs at 2.46 Å, none of the Co2–Co2 pairs at 2.48 Å and none of the Co1–Co1 pairs at 2.86 Å", "energy_meV_per_magnetic_atom": 209}]}, "measured": ["The measured magnetic order is ferromagnetic, by polarised neutrons (Givord et al., Journal of Applied Physics, 1979).", "A real order can be non-collinear, or repeat over a longer distance than any of the few arrangements that are calculated.", "Measured: saturation moment per atom 0.783 μB (0 K)."], "structure": {"cell": {"a": 4.953, "c": 3.992}, "sites": [["Th", "1a", 0, 0, 0], ["Co", "2c", "1/3", "2/3", 0], ["Co", "3g", 0.5, 0, 0.5]], "relaxed_in": "r²SCAN", "starting_structure": "a measured one from the Crystallography Open Database"}, "ground_state": {"method": "r²SCAN", "program": "dft", "energy_above_hull_meV_per_atom": 39}, "notes_on_the_results": {"notes": ["By their coarse meshes of k-points, the list's energies can be several meV off.", "The polarisation is averaged over about 0.1 eV, and is negative since it favours the minority spin.", "Another structure of this formula, one built by analogy with a form of LaCo₅, in space group Imma, lies 20 meV per atom below the crystal.", "The opposed moments on Th are too small to count in the order's name, and over 0.5 μB they would make it ferrimagnetic.", "This is the lowest state found from 11 collinear starts. The list's distances and energies, per Co, are from rougher runs with fewer k-points, on the structure relaxed from parallel spins. With the two compared states relaxed and with the full k-points, the best other state lies 31 meV per Co higher. The list leaves out further states, from +120 up."]}}